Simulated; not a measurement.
{"series": "the step X–H + H′₂ → X–H′ + HH′ (X is the site's own atom), at the dangling bonds in a stack of SiO₂ on the polar faces of 4H-SiC", "what_changes": "the site", "about": "These values are gathered from the members' own records, and the series may have further members that aren't given here. A pair of members is compared in the methods that have both. The methods disagree on it if two put it in opposite orders, each by more than any stated margin, and it's otherwise too close to tell if one is within that margin. Signs are counted likewise. A percentage is null where the mean size is within the margin. Agreement between methods doesn't show that they're right.", "quantities": [{"quantity": "the barrier from the start, in eV", "methods_and_checks": ["Plane-wave PAW DFT, with waves that fade out about a cutoff of 510 eV and end at 561, the one k-point (¼, ¼, ¼) and 0.01 eV of Gaussian smearing. A learned potential proposed each route, and r²SCAN and HSE06 each relaxed its ends and its elastic band, unless a member's note says otherwise. The other hybrids are single points on HSE06's path, and the other functionals on r²SCAN's. Each member has its own lowest route, so the partner atoms can differ, as well as what the series changes. A route has a start and an end. Each is this route's own local minimum, with the reactants or the products side by side, and their lowest form can lie well under it. Against 10 measured activation energies of H₂'s reaction with dangling bonds and of the H's loss, with zero-point terms, HSE06 was 0.35 eV off on average (16% of their size). That missed our marks, but beat predicting no change between like cases. The others' mean misses were: HISS 0.36 eV (17%), r²SCAN 0.39 eV (18%). At the Si and Ge of a channel, its barriers counted from H₂ in the gas were on average 0.33 eV too low (21%), and its energies to free an H atom 0.48 eV too high (18%). Some of the measured barriers count from H₂ dissolved in the oxide, which could move that first error by 0.1 eV (6%) either way. Those are all in Si, SiGe, SiC or SiO₂, and no other material's, passivant's or step's energy was checked."], "members": [{"member": "a dangling bond on C, backed by three Si, at H185, 0.8 Å into the 4H-SiC from interface 2, the C face, (000-1), of 4H-SiC under SiO₂", "HSE06": 3.42, "HISS": 3.53, "r²SCAN": 3.39, "r²SCAN+rVV10": 3.35, "RPBE": 3.55}, {"member": "a dangling bond on C, backed by three Si, at H187, 0.8 Å into the 4H-SiC from interface 2, the C face, (000-1), of 4H-SiC under SiO₂", "HSE06": 3.62, "HISS": 3.83, "r²SCAN": 3.59, "r²SCAN+rVV10": 3.56, "RPBE": 3.52}, {"member": "a dangling bond on O, backed by one Si, at H191, 3.3 Å into the amorphous SiO₂ from interface 1, the Si face, (0001), of 4H-SiC under SiO₂", "HSE06": 3.13, "HISS": 3.25, "r²SCAN": 3.08, "r²SCAN+rVV10": 3.08, "RPBE": 3.08}, {"member": "a dangling bond on Si, backed by three C, at H183, 0.8 Å into the 4H-SiC from interface 1, the Si face, (0001), of 4H-SiC under SiO₂", "note": "In HSE06 and r²SCAN the program warned that an end may lie above its minimum, which would make the barrier from it too low. In r²SCAN another route's start, with the reactants placed otherwise, lies 0.06 eV under this one's, so the barrier from there is that much higher. In r²SCAN another route's end, with the products placed otherwise, lies 0.06 eV under this one's, so the barrier from there is that much higher.", "HSE06": 2.7, "HISS": 2.91, "r²SCAN": 2.65, "r²SCAN+rVV10": 2.62, "RPBE": 2.52}, {"member": "a dangling bond on Si, backed by three O, at H189, 4.6 Å into the amorphous SiO₂ from interface 1, the Si face, (0001), of 4H-SiC under SiO₂", "HSE06": 2.85, "HISS": 3.0, "r²SCAN": 2.81, "r²SCAN+rVV10": 2.81, "RPBE": 2.81}], "agreement": {"margin": 0.05, "all methods": {"on_each_member's_sign": {"agree": 5, "disagree": 0}, "on_each_pair's_order": {"agree": 9, "disagree": 0, "too_close_to_tell": 1}}, "HISS against HSE06": {"on_each_member's_sign": {"agree": 5, "disagree": 0}, "on_each_pair's_order": {"agree": 10, "disagree": 0}, "mean_difference": 0.16, "mean_absolute_difference_as_percent_of_the_mean_size": 5.1, "mean_absolute_difference_in_changes_between_members_as_percent_of_their_mean_size": 12.0}, "r²SCAN against HSE06": {"on_each_member's_sign": {"agree": 5, "disagree": 0}, "on_each_pair's_order": {"agree": 10, "disagree": 0}, "mean_difference": -0.04, "mean_absolute_difference_as_percent_of_the_mean_size": 1.3, "mean_absolute_difference_in_changes_between_members_as_percent_of_their_mean_size": 2.5}, "r²SCAN+rVV10 against HSE06": {"on_each_member's_sign": {"agree": 5, "disagree": 0}, "on_each_pair's_order": {"agree": 10, "disagree": 0}, "mean_difference": -0.06, "mean_absolute_difference_as_percent_of_the_mean_size": 1.9, "mean_absolute_difference_in_changes_between_members_as_percent_of_their_mean_size": 4.1}, "RPBE against HSE06": {"on_each_member's_sign": {"agree": 5, "disagree": 0}, "on_each_pair's_order": {"agree": 9, "disagree": 0, "too_close_to_tell": 1}, "mean_difference": -0.048, "mean_absolute_difference_as_percent_of_the_mean_size": 3.2, "mean_absolute_difference_in_changes_between_members_as_percent_of_their_mean_size": 28.2}}}, {"quantity": "the reverse barrier, in eV", "methods_and_checks": ["Plane-wave PAW DFT, with waves that fade out about a cutoff of 510 eV and end at 561, the one k-point (¼, ¼, ¼) and 0.01 eV of Gaussian smearing. A learned potential proposed each route, and r²SCAN and HSE06 each relaxed its ends and its elastic band, unless a member's note says otherwise. The other hybrids are single points on HSE06's path, and the other functionals on r²SCAN's. Each member has its own lowest route, so the partner atoms can differ, as well as what the series changes. A route has a start and an end. Each is this route's own local minimum, with the reactants or the products side by side, and their lowest form can lie well under it. Against 10 measured activation energies of H₂'s reaction with dangling bonds and of the H's loss, with zero-point terms, HSE06 was 0.35 eV off on average (16% of their size). That missed our marks, but beat predicting no change between like cases. The others' mean misses were: HISS 0.36 eV (17%), r²SCAN 0.39 eV (18%). At the Si and Ge of a channel, its barriers counted from H₂ in the gas were on average 0.33 eV too low (21%), and its energies to free an H atom 0.48 eV too high (18%). Some of the measured barriers count from H₂ dissolved in the oxide, which could move that first error by 0.1 eV (6%) either way. Those are all in Si, SiGe, SiC or SiO₂, and no other material's, passivant's or step's energy was checked."], "members": [{"member": "a dangling bond on C, backed by three Si, at H185, 0.8 Å into the 4H-SiC from interface 2, the C face, (000-1), of 4H-SiC under SiO₂", "HSE06": 3.42, "HISS": 3.53, "r²SCAN": 3.32, "r²SCAN+rVV10": 3.3, "RPBE": 3.37}, {"member": "a dangling bond on C, backed by three Si, at H187, 0.8 Å into the 4H-SiC from interface 2, the C face, (000-1), of 4H-SiC under SiO₂", "HSE06": 3.62, "HISS": 3.83, "r²SCAN": 3.59, "r²SCAN+rVV10": 3.56, "RPBE": 3.52}, {"member": "a dangling bond on O, backed by one Si, at H191, 3.3 Å into the amorphous SiO₂ from interface 1, the Si face, (0001), of 4H-SiC under SiO₂", "HSE06": 3.19, "HISS": 3.32, "r²SCAN": 3.13, "r²SCAN+rVV10": 3.12, "RPBE": 3.12}, {"member": "a dangling bond on Si, backed by three C, at H183, 0.8 Å into the 4H-SiC from interface 1, the Si face, (0001), of 4H-SiC under SiO₂", "note": "In HSE06 and r²SCAN the program warned that an end may lie above its minimum, which would make the barrier from it too low. In r²SCAN another route's start, with the reactants placed otherwise, lies 0.06 eV under this one's, so the barrier from there is that much higher. In r²SCAN another route's end, with the products placed otherwise, lies 0.06 eV under this one's, so the barrier from there is that much higher.", "HSE06": 2.7, "HISS": 2.9, "r²SCAN": 2.65, "r²SCAN+rVV10": 2.62, "RPBE": 2.51}, {"member": "a dangling bond on Si, backed by three O, at H189, 4.6 Å into the amorphous SiO₂ from interface 1, the Si face, (0001), of 4H-SiC under SiO₂", "HSE06": 2.83, "HISS": 2.98, "r²SCAN": 2.78, "r²SCAN+rVV10": 2.77, "RPBE": 2.77}], "agreement": {"margin": 0.05, "all methods": {"on_each_member's_sign": {"agree": 5, "disagree": 0}, "on_each_pair's_order": {"agree": 10, "disagree": 0}}, "HISS against HSE06": {"on_each_member's_sign": {"agree": 5, "disagree": 0}, "on_each_pair's_order": {"agree": 10, "disagree": 0}, "mean_difference": 0.16, "mean_absolute_difference_as_percent_of_the_mean_size": 5.1, "mean_absolute_difference_in_changes_between_members_as_percent_of_their_mean_size": 11.1}, "r²SCAN against HSE06": {"on_each_member's_sign": {"agree": 5, "disagree": 0}, "on_each_pair's_order": {"agree": 10, "disagree": 0}, "mean_difference": -0.058, "mean_absolute_difference_as_percent_of_the_mean_size": 1.8, "mean_absolute_difference_in_changes_between_members_as_percent_of_their_mean_size": 6.2}, "r²SCAN+rVV10 against HSE06": {"on_each_member's_sign": {"agree": 5, "disagree": 0}, "on_each_pair's_order": {"agree": 10, "disagree": 0}, "mean_difference": -0.078, "mean_absolute_difference_as_percent_of_the_mean_size": 2.5, "mean_absolute_difference_in_changes_between_members_as_percent_of_their_mean_size": 5.8}, "RPBE against HSE06": {"on_each_member's_sign": {"agree": 5, "disagree": 0}, "on_each_pair's_order": {"agree": 10, "disagree": 0}, "mean_difference": -0.094, "mean_absolute_difference_as_percent_of_the_mean_size": 3.0, "mean_absolute_difference_in_changes_between_members_as_percent_of_their_mean_size": 13.2}}}, {"quantity": "the reaction energy, in eV", "methods_and_checks": ["Plane-wave PAW DFT, with waves that fade out about a cutoff of 510 eV and end at 561, the one k-point (¼, ¼, ¼) and 0.01 eV of Gaussian smearing. A learned potential proposed each route, and r²SCAN and HSE06 each relaxed its ends and its elastic band, unless a member's note says otherwise. The other hybrids are single points on HSE06's path, and the other functionals on r²SCAN's. Each member has its own lowest route, so the partner atoms can differ, as well as what the series changes. A route has a start and an end. Each is this route's own local minimum, with the reactants or the products side by side, and their lowest form can lie well under it. Against 10 measured activation energies of H₂'s reaction with dangling bonds and of the H's loss, with zero-point terms, HSE06 was 0.35 eV off on average (16% of their size). That missed our marks, but beat predicting no change between like cases. The others' mean misses were: HISS 0.36 eV (17%), r²SCAN 0.39 eV (18%). At the Si and Ge of a channel, its barriers counted from H₂ in the gas were on average 0.33 eV too low (21%), and its energies to free an H atom 0.48 eV too high (18%). Some of the measured barriers count from H₂ dissolved in the oxide, which could move that first error by 0.1 eV (6%) either way. Those are all in Si, SiGe, SiC or SiO₂, and no other material's, passivant's or step's energy was checked."], "members": [{"member": "a dangling bond on C, backed by three Si, at H185, 0.8 Å into the 4H-SiC from interface 2, the C face, (000-1), of 4H-SiC under SiO₂", "HSE06": 0.0, "HISS": 0.0, "r²SCAN": 0.06, "r²SCAN+rVV10": 0.05, "RPBE": 0.18}, {"member": "a dangling bond on C, backed by three Si, at H187, 0.8 Å into the 4H-SiC from interface 2, the C face, (000-1), of 4H-SiC under SiO₂", "HSE06": 0.0, "HISS": 0.0, "r²SCAN": 0.0, "r²SCAN+rVV10": 0.0, "RPBE": 0.0}, {"member": "a dangling bond on O, backed by one Si, at H191, 3.3 Å into the amorphous SiO₂ from interface 1, the Si face, (0001), of 4H-SiC under SiO₂", "HSE06": -0.06, "HISS": -0.07, "r²SCAN": -0.05, "r²SCAN+rVV10": -0.05, "RPBE": -0.03}, {"member": "a dangling bond on Si, backed by three C, at H183, 0.8 Å into the 4H-SiC from interface 1, the Si face, (0001), of 4H-SiC under SiO₂", "note": "In HSE06 and r²SCAN the program warned that an end may lie above its minimum, which would make the barrier from it too low. In r²SCAN another route's start, with the reactants placed otherwise, lies 0.06 eV under this one's, so the barrier from there is that much higher. In r²SCAN another route's end, with the products placed otherwise, lies 0.06 eV under this one's, so the barrier from there is that much higher.", "HSE06": 0.0, "HISS": 0.0, "r²SCAN": 0.0, "r²SCAN+rVV10": 0.0, "RPBE": 0.0}, {"member": "a dangling bond on Si, backed by three O, at H189, 4.6 Å into the amorphous SiO₂ from interface 1, the Si face, (0001), of 4H-SiC under SiO₂", "HSE06": 0.02, "HISS": 0.02, "r²SCAN": 0.03, "r²SCAN+rVV10": 0.04, "RPBE": 0.04}], "agreement": {"margin": 0.05, "all methods": {"on_each_member's_sign": {"agree": 0, "disagree": 0, "too_close_to_tell": 5}, "on_each_pair's_order": {"agree": 2, "disagree": 0, "too_close_to_tell": 8}}, "HISS against HSE06": {"on_each_member's_sign": {"agree": 1, "disagree": 0, "too_close_to_tell": 4}, "on_each_pair's_order": {"agree": 4, "disagree": 0, "too_close_to_tell": 6}, "mean_difference": -0.002, "mean_absolute_difference_as_percent_of_the_mean_size": null, "mean_absolute_difference_in_changes_between_members_as_percent_of_their_mean_size": null}, "r²SCAN against HSE06": {"on_each_member's_sign": {"agree": 0, "disagree": 0, "too_close_to_tell": 5}, "on_each_pair's_order": {"agree": 2, "disagree": 0, "too_close_to_tell": 8}, "mean_difference": 0.016, "mean_absolute_difference_as_percent_of_the_mean_size": null, "mean_absolute_difference_in_changes_between_members_as_percent_of_their_mean_size": null}, "r²SCAN+rVV10 against HSE06": {"on_each_member's_sign": {"agree": 0, "disagree": 0, "too_close_to_tell": 5}, "on_each_pair's_order": {"agree": 2, "disagree": 0, "too_close_to_tell": 8}, "mean_difference": 0.016, "mean_absolute_difference_as_percent_of_the_mean_size": null, "mean_absolute_difference_in_changes_between_members_as_percent_of_their_mean_size": null}, "RPBE against HSE06": {"on_each_member's_sign": {"agree": 0, "disagree": 0, "too_close_to_tell": 5}, "on_each_pair's_order": {"agree": 2, "disagree": 0, "too_close_to_tell": 8}, "mean_difference": 0.046, "mean_absolute_difference_as_percent_of_the_mean_size": null, "mean_absolute_difference_in_changes_between_members_as_percent_of_their_mean_size": null}}}, {"quantity": "the top's height over the separated reactants, with the site neutral, any molecule in the gas and any carrier at the band edge of 4H-SiC, in eV", "methods_and_checks": ["Plane-wave PAW DFT, with waves that fade out about a cutoff of 510 eV and end at 561, the one k-point (¼, ¼, ¼) and 0.01 eV of Gaussian smearing. A learned potential proposed each route, and r²SCAN and HSE06 each relaxed its ends and its elastic band, unless a member's note says otherwise. The other hybrids are single points on HSE06's path, and the other functionals on r²SCAN's. Each member has its own lowest route, so the partner atoms can differ, as well as what the series changes. A route has a start and an end. Each is this route's own local minimum, with the reactants or the products side by side, and their lowest form can lie well under it. Against 10 measured activation energies of H₂'s reaction with dangling bonds and of the H's loss, with zero-point terms, HSE06 was 0.35 eV off on average (16% of their size). That missed our marks, but beat predicting no change between like cases. The others' mean misses were: HISS 0.36 eV (17%), r²SCAN 0.39 eV (18%). At the Si and Ge of a channel, its barriers counted from H₂ in the gas were on average 0.33 eV too low (21%), and its energies to free an H atom 0.48 eV too high (18%). Some of the measured barriers count from H₂ dissolved in the oxide, which could move that first error by 0.1 eV (6%) either way. Those are all in Si, SiGe, SiC or SiO₂, and no other material's, passivant's or step's energy was checked."], "members": [{"member": "a dangling bond on C, backed by three Si, at H185, 0.8 Å into the 4H-SiC from interface 2, the C face, (000-1), of 4H-SiC under SiO₂", "HSE06": 3.47, "HISS": 3.55, "r²SCAN": 3.4, "r²SCAN+rVV10": 3.28, "RPBE": 3.74}, {"member": "a dangling bond on C, backed by three Si, at H187, 0.8 Å into the 4H-SiC from interface 2, the C face, (000-1), of 4H-SiC under SiO₂", "HSE06": 3.74, "HISS": 3.91, "r²SCAN": 3.65, "r²SCAN+rVV10": 3.51, "RPBE": 3.87}, {"member": "a dangling bond on O, backed by one Si, at H191, 3.3 Å into the amorphous SiO₂ from interface 1, the Si face, (0001), of 4H-SiC under SiO₂", "HSE06": 3.3, "HISS": 3.4, "r²SCAN": 3.18, "r²SCAN+rVV10": 3.07, "RPBE": 3.47}, {"member": "a dangling bond on Si, backed by three C, at H183, 0.8 Å into the 4H-SiC from interface 1, the Si face, (0001), of 4H-SiC under SiO₂", "note": "In HSE06 and r²SCAN the program warned that an end may lie above its minimum, which would make the barrier from it too low. In r²SCAN another route's start, with the reactants placed otherwise, lies 0.06 eV under this one's, so the barrier from there is that much higher. In r²SCAN another route's end, with the products placed otherwise, lies 0.06 eV under this one's, so the barrier from there is that much higher.", "HSE06": 2.9, "HISS": 3.06, "r²SCAN": 2.78, "r²SCAN+rVV10": 2.64, "RPBE": 2.93}, {"member": "a dangling bond on Si, backed by three O, at H189, 4.6 Å into the amorphous SiO₂ from interface 1, the Si face, (0001), of 4H-SiC under SiO₂", "HSE06": 2.9, "HISS": 3.03, "r²SCAN": 2.8, "r²SCAN+rVV10": 2.71, "RPBE": 3.0}], "agreement": {"margin": 0.05, "all methods": {"on_each_member's_sign": {"agree": 5, "disagree": 0}, "on_each_pair's_order": {"agree": 9, "disagree": 0, "too_close_to_tell": 1}}, "HISS against HSE06": {"on_each_member's_sign": {"agree": 5, "disagree": 0}, "on_each_pair's_order": {"agree": 9, "disagree": 0, "too_close_to_tell": 1}, "mean_difference": 0.128, "mean_absolute_difference_as_percent_of_the_mean_size": 3.9, "mean_absolute_difference_in_changes_between_members_as_percent_of_their_mean_size": 10.7}, "r²SCAN against HSE06": {"on_each_member's_sign": {"agree": 5, "disagree": 0}, "on_each_pair's_order": {"agree": 9, "disagree": 0, "too_close_to_tell": 1}, "mean_difference": -0.1, "mean_absolute_difference_as_percent_of_the_mean_size": 3.1, "mean_absolute_difference_in_changes_between_members_as_percent_of_their_mean_size": 5.8}, "r²SCAN+rVV10 against HSE06": {"on_each_member's_sign": {"agree": 5, "disagree": 0}, "on_each_pair's_order": {"agree": 9, "disagree": 0, "too_close_to_tell": 1}, "mean_difference": -0.22, "mean_absolute_difference_as_percent_of_the_mean_size": 6.7, "mean_absolute_difference_in_changes_between_members_as_percent_of_their_mean_size": 8.0}, "RPBE against HSE06": {"on_each_member's_sign": {"agree": 5, "disagree": 0}, "on_each_pair's_order": {"agree": 9, "disagree": 0, "too_close_to_tell": 1}, "mean_difference": 0.14, "mean_absolute_difference_as_percent_of_the_mean_size": 4.3, "mean_absolute_difference_in_changes_between_members_as_percent_of_their_mean_size": 24.4}}}]}